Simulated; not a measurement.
{"formula": "Mo", "space_group": "Pm-3n", "property": "plasma frequency and Fermi velocity", "method": {"name": "r²SCAN", "program": "The DFT code and BoltzTraP2 26.3.1", "known_error": "In our tests on 28 metals, its plasma frequencies missed the measured ones by 13% in the median and were mostly too high, most of all in the magnets Fe and FeSn, at 1.7 and 2.6 times the measured."}, "notes": ["BoltzTraP2 interpolated the bands from 408 irreducible k-points. The sums over the Fermi surface are at 300 K, without spin–orbit coupling. The plasma frequency is Drude's, unscreened. All electrons are taken to have one mean free path λ, which isn't calculated. Correlations that make electrons heavier are left out."], "caution": "The crystal's structure or ground state is in some doubt; see the notes after the results.", "values": {"plasma_frequency_eV": 4.7, "rms_fermi_velocity_1e5_m_per_s": 5.31, "resistivity_times_mean_free_path_1e-16_ohm_m2": 12.6}, "measured": ["Measured on Mo (Im-3m): plasma energy 5.78 eV (from infrared Drude fit, optical).", "Measured on Mo (Im-3m): plasma energy 7.46 eV (by Drude fit to optical constants).", "Measured on Mo (Im-3m): plasma energy 7.2 eV (295 K, Drude fit).", "Measured on Mo (Im-3m): product of resistivity and mean free path 6.2 10⁻¹⁶ Ω m² (film, 295 K, by Fuchs' model, Fuchs-Sondheimer fit of resistivity against thickness)."], "structure": {"cell": {"a": 5.027}, "sites": [["Mo", "2a", 0, 0, 0], ["Mo", "6c", 0.25, 0, 0.5]], "relaxed_in": "r²SCAN", "starting_structure": "a calculated one from the Alexandria database"}, "ground_state": {"method": "r²SCAN", "program": "dft", "energy_above_hull_meV_per_atom": 111, "magnetic_order": "none"}, "notes_on_the_results": {"notes": ["On their own k-mesh, these sums have 0.48 states per eV and atom at the Fermi level.", "The remaining notes are on the crystal's structure and ground state.", "Another structure of this formula, a measured one (COD 4001313) in space group Im-3m, lies 109 meV per atom below the crystal."]}, "run_times": {"this_property": ["r²SCAN single point with band energies, 3 runs (8 atoms, 500 k-points): from 7 s (bands at 35 k-points) to 14 s (bands at 168 k-points) on 4 vCPUs (AMD EPYC), summing to 31 s.", "r²SCAN single point with band energies, 4 runs (8 atoms, 500 k-points): from 9 s to 11 s (both of those: bands at 320 k-points) on 16 vCPUs (AMD EPYC), summing to 39 s.", "BoltzTraP2, band interpolation and Boltzmann transport, 4 runs (8 atoms, 5 bands): from 4 s (35 irreducible k-points) to 9 s (408 irreducible k-points) on 4 vCPUs (AMD EPYC), summing to 27 s.", "Together these used 14 vCPU-minutes."]}}